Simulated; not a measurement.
{"formula": "FrBePO4", "space_group": "Pnma", "property": "relaxed structure and formation energy", "method": {"name": "r²SCAN", "program": "dft", "known_error": "On oxides and halides in our tests, it missed measured formation enthalpies by 0.07 eV per atom and volumes by 1% on average."}, "notes": ["A learned potential took the relaxation's first steps, and DFT finished it. No distortion of lower symmetry was looked for, except any that an order of spins or orbitals brings, so the crystal may be unstable against one.", "The values with spin–orbit coupling rest on a further run, with no atom moved. All the others leave it out.", "The hull is built from a list of measured and predicted phases of these elements, in the same method. Most of those were relaxed by a learned potential and then loosely by DFT, which in a few left the potential's cell as it was.", "A label such as O1 counts that element's sites, in the structure's order.", "Our list of phases has no other structure of this formula, so none was compared.", "Nearly all the compounds of Fr from which the hull is built are copies of like elements' compounds, so a missing competing phase is likelier than usual.", "Francium has no stable isotope, so this crystal is radioactive.", "The gap in r²SCAN is typically 20 to 30% too narrow, by our tests."], "structure": {"cell": {"a": 8.905, "b": 5.177, "c": 8.858}, "sites": [["Fr", "4c", 0.0072, 0.25, 0.1914], ["Be", "4c", 0.3285, 0.25, 0.9099], ["P", "4c", 0.179, 0.25, 0.5853], ["O", "4c", 0.0089, 0.25, 0.6055], ["O", "4c", 0.2555, 0.25, 0.7399], ["O", "8d", 0.2298, 0.0083, 0.4978]], "relaxed_in": "r²SCAN", "before_relaxation": {"source": "a guess, made by putting other elements into another crystal's structure, with its cell estimated from like compounds, by learned potentials and a fit to DFT's volumes", "space_group": "Pnma", "cell": {"a": 8.852, "b": 5.188, "c": 8.924}, "sites": [["Fr", "4c", 0.0063, 0.25, 0.1933], ["Be", "4c", 0.3263, 0.25, 0.9109], ["P", "4c", 0.183, 0.25, 0.584], ["O", "4c", 0.0098, 0.25, 0.5999], ["O", "4c", 0.2577, 0.25, 0.7399], ["O", "8d", 0.2369, 0.0071, 0.4976]]}}, "values": {"formation_energy_eV_per_atom": -2.663, "energy_above_hull_meV_per_atom": 0, "band_gap_eV": 5.59, "gap_is_direct": true, "least_direct_gap_eV": 5.59, "density_g_per_cm3": 5.32, "volume_Å3_per_atom": 14.58, "magnetic_order": "none", "formation_energy_with_spin_orbit_eV_per_atom": -2.663, "band_gap_with_spin_orbit_eV": 5.6, "least_direct_gap_with_spin_orbit_eV": 5.6, "dimensions_of_bonding": 3, "is_polar": false, "nearest_neighbours_Å": {"P–O": 1.53, "Be–O": 1.61, "Fr–O": 3.16}, "neighbours": {"Fr": "15 O at 3.16 to 3.72 Å and 2 Be at 3.55 Å [1 more O at 4.43 Å]", "Be": "4 O (1 at 1.61, 2 at 1.63 and 1 at 1.64 Å) [BeO₄ tetrahedron]", "P": "4 O (2 at 1.53 and 2 at 1.54 Å)", "O1": "1 P at 1.53 Å, 1 Be at 1.61 Å and 3 Fr (2 at 3.16 and 1 at 3.67 Å)", "O2": "1 P at 1.53 Å, 1 Be at 1.64 Å and 4 Fr (2 at 3.37 and 2 at 3.54 Å)", "O3": "1 P at 1.54 Å, 1 Be at 1.63 Å and 3 Fr (1 at 3.20, 1 at 3.24 and 1 at 3.59 Å)"}, "shortest_distances_of_other_pairs_Å": {"Fr–P": 3.66}, "lowest_mixture_of_other_formulas": [{"formula": "FrPO3", "space_group": "P2_1/c", "share_of_atoms": 0.714, "formation_energy_eV_per_atom": -2.415, "structure_is_by_analogy": true}, {"formula": "BeO", "space_group": "P6_3mc", "share_of_atoms": 0.286, "formation_energy_eV_per_atom": -2.978, "structure_is_from": "the Materials Project"}], "energy_above_that_mixture_meV_per_atom": -87}, "notes_on_the_results": {"notes": ["Through its 4 O, Be shares corners with 4 P. Through its 4 O, P shares corners with 4 Be. That count leaves out Fr.", "The formation energy is relative to bcc Fr (a calculated form, as the solid has never been made), hcp Be, black P (measured enthalpies usually start from red P or else from white P, which lies higher) and O₂ molecules.", "The relaxed crystal is itself among the listed phases, one built by analogy with a form of CsBePO₄.", "No moments survive from a start with parallel spins.", "The band gap is direct, at Γ."]}, "run_times": {"relaxation_and_ground_state": ["The learned potential PET-MAD, first guess at the structure, which DFT may not use (28 atoms): 14 s on 4 vCPUs (AMD EPYC).", "r²SCAN single point, 2 runs (28 atoms): 35 s (16 k-points) and 2.3 min (24 k-points, spin-polarised) on 4 vCPUs (Intel Xeon).", "r²SCAN single point (28 atoms, 90 k-points): 19 s on 16 vCPUs (Intel Xeon).", "r²SCAN relaxation (28 atoms, 24 k-points, 8 steps): 80 s on 16 vCPUs (Intel Xeon).", "r²SCAN single point with band energies (28 atoms, 24 k-points, bands at 35 k-points): 23 s on 16 vCPUs (Intel Xeon).", "r²SCAN single point with band energies (28 atoms, 24 k-points, bands at 4 k-points): 50 s on 4 vCPUs (Intel Xeon).", "r²SCAN+SOC single point with band energies (28 atoms, 16 k-points, bands at 10 k-points): 2.1 min on 16 vCPUs (Intel Xeon).", "Together these used 83 vCPU-minutes."]}}